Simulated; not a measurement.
{"capacitor": "A film of wurtzite Al₀.₆₇Sc₀.₃₃N (0001), 8 cation planes thick, at the polar bulk's lattice, between Ti-ended TiN(111) electrodes, with Ru in place of the metal of the electrode's first plane at the top face", "model": "It's a periodic stack at 0 K, which starts as one domain with abrupt, coherent interfaces, though the search may move their outermost anions. One slab of the electrode joins the film's top to the next image's bottom, which shorts the capacitor. The cell's area is 27.6 Å², each plane has 3 of the film's cations, and the electrodes are strained onto it. The alloy is one ordered arrangement, with the same composition in every layer, and its rarer cations in zigzag chains of neighbours across the film, so its gap can differ from a random alloy's. Unless a change is named, the film starts stoichiometric, in whole bilayers. Polarisation is counted from the flat, layered form's, so it points to the metal-polar face.", "method": "Plane-wave PAW DFT in VASP 6.6.1 at 520 eV, with 6 irreducible k-points, Gaussian smearing of 0.15 eV and no spin. For each face the learned potential PET-MAD proposed structures, from a basin-hopping search of the registry and the outermost atoms' places, at one orientation of the electrode. Where it found several low ones, they were ranked by three DFT steps each, in a film of 6 cation planes whose middle was held as in the bulk. The whole stack's atoms and its third cell vector were then relaxed in r²SCAN+rVV10, with PET-MAD proposing the steps. Every other method is a single point on that structure. A barrier is the distance from the Fermi level to the film's band edge, extrapolated to its outermost cations along the straight line of the electrostatic potential at its middle's atoms, whose slope is the field. In a polar (001) fluorite that line is fitted with a tail from each face, which falls to 31% a plane, so its field is the one that the middle would have without the faces' distortions. r²SCAN+rVV10's edges are those of a crystal that repeats the film's middle, on a Γ-centred mesh and without spin–orbit coupling. Each other method's edges are those, moved by its difference from r²SCAN+rVV10 in the bulk. r²SCAN+rVV10, PBEsol, LDA and RPBE, whose gaps are too small, are each self-consistent in the whole stack, as is TASK, whose gap is wider. The values with HSE06's edges keep r²SCAN+rVV10's potential and Fermi level in the stack. The polarisation is the Berry phase of the crystal that repeats the middle, and the displacement field adds the electrons' response to the film's field, by PBEsol's optical permittivity. A layer's offset is null where it lacks a fifth or more of the bulk's anions. A contact is a pair within 1.2 times the sum of its covalent radii, and isn't a bond where anions lie between two metals.", "known_errors": "These ideal interfaces miss our marks against measured ones, which are rough, oxidised and full of defects. Our 52 barriers with HSE06's edges are a mean of 0.6 eV (28%) off, counting three that we couldn't calculate as wholly wrong, and their changes between electrodes 0.47 eV (94%), with 71% of signs right. In GaN the Fermi level always came out too near the valence band, by up to 1.2 eV. In our own tests, HSE06 in the whole stack differed from its edges alone by a mean of 0.15 eV, and by up to 0.7 (25%). An electrode twice as thick moved two stacks' barriers by up to 0.07 eV (3%), and Quantum ESPRESSO matched VASP's PBEsol barriers to a mean of 0.01 eV (under 1%). The barriers' changes on switching also miss our mark. Eight are a mean of 0.7 eV (130%) from measured ones, which is worse than guessing no change. SrRuO₃'s screening length on BaTiO₃ is 2.1 and 3.4 times two measured ones. An electrode twice as thick moved two stacks' changes by 0.05 eV (14 and 10%). The four built-in voltages that we checked against measurements were a mean of 1.3 V (about 190%) off, and two had the wrong sign. These energies have no measured values to be checked against. Faces of nearly the same energy can have very different barriers, and the search can miss a lower one. Between HfO₂, Hf₀.₅Zr₀.₅O₂ and ZrO₂ on one electrode, beyond the usual shift between those films, 30% of the barriers differed by over 0.25 eV (14% of their mean), and the worst by 2.5 eV, which can reverse the change on switching. So such a difference may come from the face that was found, and not from the film or electrode.", "numerical_checks": {"polarised_upwards": "The relaxation took 5 DFT points, and left a largest force of 0.027 eV/Å. A single point with spin ended with no moment over 0.05 µB. A finer k-mesh moves PBEsol's barriers by up to 0.009 eV (0.3% of its gap), and the voltage across the film from 1.000 to 1.009 V (by 1%).", "polarised_downwards": "The relaxation took 4 DFT points, and left a largest force of 0.027 eV/Å. A single point with spin ended with no moment over 0.05 µB. A finer k-mesh moves PBEsol's barriers by up to 0.012 eV (0.4% of its gap), and the voltage across the film from 0.044 to 0.035 V (by 20%)."}, "doubts": ["The electrode is strained by up to 5.6%."], "the_film's_bulk": {"lattice": "stress-free", "atoms_in_its_cell": 12, "that_cell's_r²SCAN+rVV10_edges_A": [5.636, 5.657, 4.96], "angles_deg": [90.0, 90.0, 119.9], "gaps_eV": {"r²SCAN+rVV10": 3.28, "PBEsol": 2.8, "LDA": 2.75, "RPBE": 2.94, "TASK": 3.93, "HSE06": 4.2}, "the_polar_phase's_r²SCAN+rVV10_polarisation_across_the_film_uC_per_cm2": 106.3, "its_PBEsol_optical_permittivity": 5.7}, "the_electrodes": {"crystal": "rock-salt TiN", "face": "Ti-ended TiN(111)", "r²SCAN+rVV10_bulk_a_b_c_A": [4.222, 4.222, 4.222], "principal_strains_to_fit_the_film_percent": [-5.1, -5.6], "atomic_planes": 7, "atoms_in_its_first_plane": {"Ti": 4}}, "on_switching": {"about": "Each polarity has its own lowest interfaces, so these include any change in their bonding or registry, which a real electrode may not follow. The effective screening length is ε₀ times the barrier's change over the displacement field's, and is negative where that bonding outweighs the imperfect screening.", "the_bottom_electrode": {"electron_barrier_with_the_polarisation_pointing_away_less_towards_it_eV": {"r²SCAN+rVV10": -1.01, "PBEsol": -0.88, "LDA": -0.85, "RPBE": -0.92, "TASK": -1.14, "the_methods_agree_in_sign": "yes", "PBEsol_on_a_finer_k-mesh": -0.9}, "r²SCAN+rVV10_effective_screening_length_A": -0.04}, "the_top_electrode": {"electron_barrier_with_the_polarisation_pointing_away_less_towards_it_eV": {"r²SCAN+rVV10": -0.07, "PBEsol": -0.08, "LDA": -0.06, "RPBE": -0.08, "TASK": -0.05, "the_methods_agree_in_sign": "too close to tell", "PBEsol_on_a_finer_k-mesh": -0.07}, "r²SCAN+rVV10_effective_screening_length_A": -0.003}, "built-in_voltage_as_the_top's_electron_barrier_less_the_bottom's_interpolated_to_no_displacement_field_V": {"r²SCAN+rVV10": 0.55, "PBEsol": 0.5, "LDA": 0.5, "RPBE": 0.51, "TASK": 0.64, "the_methods_agree_in_sign": "yes"}, "mean_of_the_two_electron_barriers_upwards_less_downwards_eV": {"r²SCAN+rVV10": -0.47, "PBEsol": -0.4, "LDA": -0.39, "RPBE": -0.42, "TASK": -0.55, "the_methods_agree_in_sign": "yes"}, "energy_polarised_upwards_less_downwards_J_per_m2": {"r²SCAN+rVV10": -1.83, "PBEsol": -1.98, "LDA": -2.14, "RPBE": -1.58, "the_methods_agree_in_sign": "yes", "PBEsol_on_a_finer_k-mesh": -2.0}, "r²SCAN+rVV10_voltage_on_the_top_electrode_that_would_make_both_equally_stable_to_first_order_V": 0.83}, "what_the_change_does": {"about": "These are against the same capacitor with no change. The changed face was searched afresh, so they include any change in its reconstruction or registry, which can outweigh a small change's own effect.", "without_the_change": "It stays polar, with 106% of the bulk's polarisation across its middle.", "polarised_upwards": {"outcome": "It stays polar, with 105% of the bulk's polarisation across its middle.", "shift_of_the_top's_electron_barrier_eV": {"r²SCAN+rVV10": -0.02, "PBEsol": -0.03, "LDA": -0.02, "RPBE": -0.04, "TASK": 0.04, "the_methods_agree_in_sign": "too close to tell"}}, "polarised_downwards": {"outcome": "It stays polar, with 100% of the bulk's polarisation across its middle.", "shift_of_the_top's_electron_barrier_eV": {"r²SCAN+rVV10": 0.95, "PBEsol": 0.84, "LDA": 0.83, "RPBE": 0.86, "TASK": 1.12, "the_methods_agree_in_sign": "yes"}}}, "polarised_upwards": {"outcome": "It stays polar, with 105% of the bulk's polarisation across its middle.", "between_the_outermost_cation_planes_A": 17.5, "barriers_at_the_bottom_and_top_eV": {"HSE06's edges on r²SCAN+rVV10's line-up": {"for_electrons": [0.99, 2.1], "for_holes": [3.27, 2.15]}, "r²SCAN+rVV10": {"for_electrons": [0.66, 1.77], "for_holes": [2.69, 1.58]}, "PBEsol": {"for_electrons": [0.48, 1.48], "for_holes": [2.38, 1.38]}, "LDA": {"for_electrons": [0.45, 1.43], "for_holes": [2.36, 1.38]}, "RPBE": {"for_electrons": [0.56, 1.58], "for_holes": [2.44, 1.42]}, "TASK": {"for_electrons": [0.9, 2.16], "for_holes": [3.09, 1.83]}, "PBEsol_on_a_finer_k-mesh": {"for_electrons": [0.47, 1.48], "for_holes": [2.39, 1.38]}}, "upward_field_in_the_film_MV_per_cm": {"r²SCAN+rVV10": 6.3, "PBEsol": 5.7, "LDA": 5.6, "RPBE": 5.8, "TASK": 7.2}, "r²SCAN+rVV10_in_the_middle": {"upward_polarisation_of_its_structure_at_no_field_uC_per_cm2": 112.0, "upward_displacement_field_uC_per_cm2": 115.2, "strain_across_the_film_percent": 0.6}, "r²SCAN+rVV10_cation_planes_from_the_bottom": {"height_A": [0.0, 2.47, 4.96, 7.46, 9.95, 12.44, 14.96, 17.5], "cations'_offset_above_their_layer's_anions_A": [0.63, 0.52, 0.53, 0.54, 0.53, 0.54, 0.55, 0.57], "that_offset_in_the_bulk_A": [0.5, 0.5, 0.5, 0.5, 0.5, 0.5, 0.5, 0.5], "states_at_the_Fermi_level_per_eV_and_cation": [0.091, 0.011, 0.0013, 0.00014, 0.00011, 0.00025, 0.0054, 0.0095], "cations'_mean_Bader_charge_e": [2.14, 2.23, 2.23, 2.22, 2.22, 2.23, 2.23, 2.13]}, "r²SCAN+rVV10_interfaces": {"bottom": {"outermost_cations_to_the_electrode's_first_plane_A": 2.46, "that_plane's_buckling_A": 0.08, "outermost_non-metals'_heights_beyond_those_cations_A": {"N": [0.21, 0.83, 0.87]}, "contacts_from_the_film_to_the_electrode": [{"pair": "N–Ti", "per_nm2": 25.3, "shortest_and_mean_A": [2.22, 2.3]}, {"pair": "Al–Ti", "per_nm2": 14.5, "shortest_and_mean_A": [2.62, 2.87]}, {"pair": "Sc–Ti", "per_nm2": 14.5, "shortest_and_mean_A": [2.69, 3.17]}], "Bader_charge_of_the_electrode's_nearer_half_e_per_nm2": 5.73, "outermost_non-metals'_mean_Bader_charges_e": {"N": -2.18}, "search": "Of 192 structures relaxed on PET-MAD, no other was distinct and low enough to try in DFT."}, "top": {"outermost_cations_to_the_electrode's_first_plane_A": 2.42, "that_plane's_buckling_A": 0.72, "outermost_non-metals'_heights_beyond_those_cations_A": {"N": [-0.69, -0.68, -0.35]}, "contacts_from_the_film_to_the_electrode": [{"pair": "N–Ru", "per_nm2": 3.6, "shortest_and_mean_A": [2.3, 2.3]}, {"pair": "Al–Ru", "per_nm2": 14.5, "shortest_and_mean_A": [2.66, 2.7]}, {"pair": "Sc–Ru", "per_nm2": 14.5, "shortest_and_mean_A": [2.78, 3.25]}], "Bader_charge_of_the_electrode's_nearer_half_e_per_nm2": -4.6, "outermost_non-metals'_mean_Bader_charges_e": {"N": -2.19}, "search": "PET-MAD relaxed 192 structures, and DFT tried 4. In J/m² over the chosen one they had 0.00, 0.00, 0.25, 0.28 in r²SCAN+rVV10, roughly, and 0.00, 0.08, 0.28, 0.32 on PET-MAD."}}, "r²SCAN+rVV10_structure": {"formula": "N36Sc8Al16Ru4Ti12", "cell_A": [[5.636, 0.0, 0.0], [-2.818, 4.905, 0.0], [-1.867, -0.024, 29.886]], "atoms_x_y_z_A": "Ti 1.74 3.25 -4.95; Ti 0.34 0.80 -4.92; Ti 3.16 0.80 -4.92; Ti -1.07 3.26 -4.91; N 3.15 4.10 -3.69; N 4.56 1.62 -3.69; N 0.33 4.06 -3.68; N 1.76 1.62 -3.66; Ti 1.73 4.89 -2.49; Ti 3.17 2.51 -2.47; Ti 0.33 2.42 -2.47; Ti -1.06 4.89 -2.41; N 1.72 3.10 -0.87; N 4.55 1.78 -0.83; N -0.84 4.90 -0.21; Al 2.80 1.66 -0.01; Al -0.03 3.24 0.00; Sc 2.73 4.90 0.01; N 0.14 3.07 1.84; N 2.96 1.84 1.84; N 5.49 0.00 2.16; Sc 1.98 0.00 2.34; Al -0.93 1.69 2.53; Al 1.89 3.22 2.53; N -1.01 1.80 4.38; N 1.81 3.11 4.39; N 2.07 0.00 4.50; Sc 5.61 0.00 4.87; Al 0.03 3.24 5.00; Al 2.85 1.67 5.00; N 0.10 3.13 6.87; N 2.92 1.78 6.87; N 5.52 0.00 7.03; Sc 1.96 0.00 7.43; Al -0.93 1.68 7.48; Al 1.88 3.23 7.48; N -1.01 1.79 9.35; N 1.81 3.12 9.35; N 2.04 0.00 9.56; Sc 5.58 0.00 9.89; Al 0.03 3.22 9.98; Al 2.85 1.69 9.98; N 0.11 3.12 11.86; N 2.93 1.79 11.86; N 5.51 0.00 12.01; Sc 1.95 0.00 12.39; Al -0.93 1.67 12.47; Al 1.89 3.24 12.47; N -0.99 1.76 14.35; N 1.83 3.15 14.35; N 2.03 0.00 14.53; Al 0.04 3.23 14.95; Al 2.86 1.68 14.95; Sc 5.60 0.00 14.97; N 2.95 1.78 16.81; N 0.13 3.13 16.82; N 5.52 0.00 17.15; Sc 2.04 0.01 17.46; Al -0.93 1.74 17.52; Al 1.89 3.17 17.52; Ru 2.67 4.86 19.45; Ru 4.12 2.42 20.02; Ru 1.30 2.41 20.05; Ru -0.14 4.86 20.17; N 2.71 3.44 20.96; N 4.29 0.69 20.99; N 1.10 0.70 21.01; N -0.13 3.18 21.21; Ti 2.69 1.60 22.36; Ti -1.56 4.06 22.45; Ti 1.32 4.06 22.45; Ti -0.12 1.56 22.46; N 4.09 2.41 23.66; N -0.12 4.88 23.66; N 1.30 2.41 23.67; N 2.70 4.86 23.69"}}, "polarised_downwards": {"outcome": "It stays polar, with 100% of the bulk's polarisation across its middle.", "between_the_outermost_cation_planes_A": 17.4, "barriers_at_the_bottom_and_top_eV": {"HSE06's edges on r²SCAN+rVV10's line-up": {"for_electrons": [2.0, 2.03], "for_holes": [2.23, 2.2]}, "r²SCAN+rVV10": {"for_electrons": [1.66, 1.7], "for_holes": [1.66, 1.63]}, "PBEsol": {"for_electrons": [1.36, 1.4], "for_holes": [1.48, 1.43]}, "LDA": {"for_electrons": [1.3, 1.37], "for_holes": [1.48, 1.42]}, "RPBE": {"for_electrons": [1.48, 1.51], "for_holes": [1.5, 1.47]}, "TASK": {"for_electrons": [2.04, 2.11], "for_holes": [1.92, 1.86]}, "PBEsol_on_a_finer_k-mesh": {"for_electrons": [1.37, 1.41], "for_holes": [1.46, 1.43]}}, "upward_field_in_the_film_MV_per_cm": {"r²SCAN+rVV10": 0.2, "PBEsol": 0.3, "LDA": 0.4, "RPBE": 0.2, "TASK": 0.4}, "r²SCAN+rVV10_in_the_middle": {"upward_polarisation_of_its_structure_at_no_field_uC_per_cm2": -106.5, "upward_displacement_field_uC_per_cm2": -106.4, "strain_across_the_film_percent": 0.0}, "r²SCAN+rVV10_cation_planes_from_the_bottom": {"height_A": [0.0, 2.49, 4.96, 7.45, 9.93, 12.4, 14.89, 17.4], "cations'_offset_above_their_layer's_anions_A": [-0.53, -0.5, -0.5, -0.5, -0.5, -0.51, -0.51, -0.47], "that_offset_in_the_bulk_A": [-0.5, -0.5, -0.5, -0.5, -0.5, -0.5, -0.5, -0.5], "states_at_the_Fermi_level_per_eV_and_cation": [0.042, 0.01, 0.0013, 0.00027, 7.4e-05, 0.00029, 0.0014, 0.022], "cations'_mean_Bader_charge_e": [1.74, 2.23, 2.23, 2.23, 2.23, 2.23, 2.23, 2.22]}, "r²SCAN+rVV10_interfaces": {"bottom": {"outermost_cations_to_the_electrode's_first_plane_A": 2.57, "that_plane's_buckling_A": 0.27, "outermost_non-metals'_heights_beyond_those_cations_A": {"N": [-0.55, -0.55, -0.47]}, "contacts_from_the_film_to_the_electrode": [{"pair": "Sc–Ti", "per_nm2": 25.3, "shortest_and_mean_A": [2.79, 3.67]}, {"pair": "Al–Ti", "per_nm2": 21.7, "shortest_and_mean_A": [2.95, 2.98]}], "Bader_charge_of_the_electrode's_nearer_half_e_per_nm2": 0.25, "outermost_non-metals'_mean_Bader_charges_e": {"N": -2.23}, "search": "PET-MAD relaxed 192 structures, and DFT tried 4. In J/m² over the chosen one they had 0.00, 0.58, 0.59, 0.72 in r²SCAN+rVV10, roughly, and 0.00, 0.15, 0.19, 0.21 on PET-MAD."}, "top": {"outermost_cations_to_the_electrode's_first_plane_A": 2.62, "that_plane's_buckling_A": 0.33, "outermost_non-metals'_heights_beyond_those_cations_A": {"N": [0.37, 0.53, 0.53]}, "contacts_from_the_film_to_the_electrode": [{"pair": "N–Ru", "per_nm2": 10.9, "shortest_and_mean_A": [2.1, 2.14]}, {"pair": "Sc–Ru", "per_nm2": 18.1, "shortest_and_mean_A": [2.69, 3.45]}, {"pair": "Al–Ru", "per_nm2": 21.7, "shortest_and_mean_A": [3.06, 3.08]}], "Bader_charge_of_the_electrode's_nearer_half_e_per_nm2": 1.97, "outermost_non-metals'_mean_Bader_charges_e": {"N": -1.93}, "search": "PET-MAD relaxed 192 structures, and DFT tried 4. In J/m² over the chosen one they had 0.00, 0.06, 0.06, 0.13 in r²SCAN+rVV10, roughly, and 0.00, 0.01, 0.05, 0.08 on PET-MAD."}}, "r²SCAN+rVV10_structure": {"formula": "N36Sc8Al16Ti12Ru4", "cell_A": [[5.636, 0.0, 0.0], [-2.818, 4.905, 0.0], [0.537, 0.842, 30.26]], "atoms_x_y_z_A": "N -1.89 4.90 -6.33; N -0.48 2.45 -6.33; N 2.33 2.46 -6.32; N 3.75 0.00 -6.32; Ti 2.32 0.82 -5.07; Ti 0.92 3.26 -5.06; Ti 5.16 0.82 -5.05; Ti 3.74 3.27 -5.03; N -0.51 4.09 -3.80; N 3.75 1.66 -3.80; N 2.34 4.08 -3.80; N 0.93 1.63 -3.79; Ti 3.73 0.00 -2.75; Ti -0.45 2.48 -2.54; Ti 2.33 2.43 -2.54; Ti 0.87 0.02 -2.48; Al -1.85 3.25 -0.02; Al 0.97 1.65 -0.02; Sc 3.76 0.00 0.04; N -2.59 4.90 0.47; N 2.75 1.81 0.55; N -0.07 3.09 0.55; Al 2.82 1.69 2.44; Al 0.00 3.22 2.44; Sc 0.10 0.00 2.59; N 3.62 0.00 2.84; N -1.76 3.11 3.06; N 1.06 1.80 3.06; Al -1.84 3.22 4.94; Al 0.97 1.69 4.94; Sc 3.70 0.00 5.02; N 0.16 0.00 5.33; N 2.75 1.78 5.54; N -0.07 3.13 5.54; Al 2.82 1.68 7.42; Al 0.01 3.23 7.42; Sc 0.08 0.00 7.51; N 3.63 0.00 7.83; N -1.77 3.12 8.01; N 1.05 1.78 8.01; Al -1.85 3.22 9.89; Al 0.97 1.68 9.89; Sc 3.70 0.00 10.00; N 0.16 0.00 10.29; N 2.74 1.79 10.50; N -0.07 3.12 10.50; Al 0.01 3.22 12.38; Al 2.82 1.68 12.39; Sc -2.73 4.90 12.44; N 0.82 4.90 12.77; N -1.77 3.13 12.98; N 1.04 1.77 12.98; Al -1.84 3.23 14.87; Al 0.97 1.67 14.87; Sc 0.91 4.90 14.94; N -2.65 4.90 15.33; N 2.76 1.77 15.43; N -0.06 3.13 15.44; Al 2.83 1.67 17.31; Al 0.01 3.24 17.33; Sc -2.75 4.90 17.55; N 3.53 0.00 17.76; N -1.73 3.04 17.92; N 1.10 1.86 17.92; Ru 0.17 4.90 19.91; Ru -1.41 2.58 19.95; Ru 1.39 2.37 19.95; Ru 0.05 0.03 20.24; N 2.86 1.65 21.24; N -1.27 4.13 21.25; N 1.43 4.01 21.25; N -0.03 1.72 21.27; Ti 2.87 0.03 22.66; Ti 1.47 2.48 22.67; Ti -1.35 2.48 22.68; Ti 0.06 0.03 22.72"}}, "notes_on_the_results": {"doubts": ["With the film polarised downwards, the top electrode's plane 1, counted from the film, slid over the next by 1.6 Å, out of its crystal's stacking."]}, "run_times": ["r²SCAN+rVV10 relaxation of the film's bulk crystal in VASP (12 atoms): 1,844 s on 32 vCPUs (AMD EPYC).", "r²SCAN+rVV10, PBEsol, LDA, RPBE, TASK band edges of the film's bulk crystal in VASP (12 atoms): 82 s on 32 vCPUs (Intel Xeon).", "HSE06 band edges of the film's bulk crystal in VASP (12 atoms): 927 s on 32 vCPUs (AMD EPYC).", "r²SCAN+rVV10 Berry phases and PBEsol optical permittivity of the film's bulk crystal in VASP (12 atoms): 672 s on 32 vCPUs (AMD EPYC).", "r²SCAN+rVV10 relaxation of an electrode's bulk crystal in VASP (8 atoms): 752 s on 16 vCPUs (AMD EPYC).", "search for an interface's structure with the learned potential PET-MAD, 4 runs (52 atoms): 140 to 220 s each on 32 vCPUs (Intel Xeon).", "first relaxation of a capacitor with the learned potential PET-MAD, 15 runs (64 to 76 atoms): 12 to 19 s each on 8 vCPUs (AMD EPYC, Intel Xeon).", "r²SCAN+rVV10 relaxation of a capacitor in VASP, with steps from PET-MAD, 15 runs (64 to 76 atoms): 730 to 1,923 s each on 32 vCPUs (AMD EPYC, Intel Xeon).", "r²SCAN+rVV10 single point of a capacitor in VASP, with Bader charges by critic2, 3 runs (76 atoms): 450 to 509 s each on 32 vCPUs (AMD EPYC).", "PBEsol, LDA, RPBE single points of a capacitor in VASP, 3 runs (76 atoms): 381 to 489 s each on 32 vCPUs (AMD EPYC, Intel Xeon).", "PBEsol single point of a capacitor in VASP, 3 runs (76 atoms): 373 to 588 s each on 32 vCPUs (AMD EPYC).", "r²SCAN+rVV10 single point of a capacitor with spin in VASP, 3 runs (76 atoms): 944 to 1,242 s each on 32 vCPUs (AMD EPYC, Intel Xeon).", "TASK single point of a capacitor in VASP, 3 runs (76 atoms): 327 to 473 s each on 32 vCPUs (AMD EPYC, Intel Xeon).", "r²SCAN+rVV10 band edges and Berry phase of a crystal that repeats the film's middle in VASP, 3 runs (12 atoms): 84 to 105 s each on 32 vCPUs (AMD EPYC, Intel Xeon)."]}